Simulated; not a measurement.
{"formula": "V2O3", "space_group": "P-1", "property": "infrared spectrum", "method": {"name": "r²SCAN+U (U = 1 eV on V), from the harmonic vibrations at Γ and the Born charges, with those charges from Berry phases, and with the electronic permittivity in HSE06", "program": "dft", "known_error": "In our tests of r²SCAN on 200 measured infrared and Raman lines of 41 crystals, half of the frequencies were within 1.6% and nine in ten within 7%, soft ones worst, but no intensity was compared with a measurement; none of those tests was on a magnet."}, "notes": ["In our tests HSE06's electronic permittivity was 5% below the measured one in MnO, and 7 to 25% below PBEsol+U's in four oxides.", "By symmetry, the optical modes are 15Ag, seen in Raman spectra alone; and 12Au, seen in infrared spectra alone.", "Only a few kinds of bond are examined in naming a mode's motion, so it may also stretch others.", "The lines are at their harmonic, transverse frequencies. Stability away from Γ wasn't calculated. Intensities are areas, averaged over directions and for a mole of the formula as it's written. A relative one has the largest as 100, and is null where symmetry forbids the line. Only the main shares of the kinetic energy are given.", "The remaining notes are on the crystal's structure and ground state.", "In our tests on oxides, the gap in r²SCAN with a U missed measured ones by 0.5 eV on average, and was about as often too wide as too narrow.", "r²SCAN+U can choose the wrong magnetic order, or give one to a crystal that really has none.", "With a U, an order of the d orbitals can distort a crystal far more than it really does."], "caution": "Some of these results are doubtful; see the notes after them.", "values": {"infrared_active_lines": 12, "strongest_line_cm-1": 509, "its_intensity_km_per_mol": 1131, "total_intensity_km_per_mol": 5151, "highest_polar_longitudinal_frequency_cm-1": 820, "lines": [{"frequency_cm-1": 126, "symmetry": "Ag", "relative_intensity": null, "raman_active": true, "kinetic_energy": "V 88%"}, {"frequency_cm-1": 160, "symmetry": "Au", "relative_intensity": 6, "raman_active": false, "kinetic_energy": "V 88%"}, {"frequency_cm-1": 163, "symmetry": "Ag", "relative_intensity": null, "raman_active": true, "kinetic_energy": "V 82%, O 18%"}, {"frequency_cm-1": 208, "symmetry": "Ag", "relative_intensity": null, "raman_active": true, "kinetic_energy": "V 88%"}, {"frequency_cm-1": 214, "symmetry": "Ag", "relative_intensity": null, "raman_active": true, "kinetic_energy": "V 87%"}, {"frequency_cm-1": 248, "symmetry": "Au", "relative_intensity": 9, "raman_active": false, "kinetic_energy": "O 89%"}, {"frequency_cm-1": 262, "symmetry": "Ag", "relative_intensity": null, "raman_active": true, "kinetic_energy": "O 78%, V 22%"}, {"frequency_cm-1": 297, "symmetry": "Au", "relative_intensity": 3, "raman_active": false, "kinetic_energy": "V 87%"}, {"frequency_cm-1": 321, "symmetry": "Ag", "relative_intensity": null, "raman_active": true, "kinetic_energy": "O 84%, V 16%"}, {"frequency_cm-1": 344, "symmetry": "Au", "relative_intensity": 26, "raman_active": false, "kinetic_energy": "O 89%", "motion": "stretches V–O"}, {"frequency_cm-1": 360, "symmetry": "Au", "relative_intensity": 21, "raman_active": false, "kinetic_energy": "O 77%, V 23%"}, {"frequency_cm-1": 372, "symmetry": "Ag", "relative_intensity": null, "raman_active": true, "kinetic_energy": "O 77%, V 23%", "motion": "stretches V–O"}, {"frequency_cm-1": 376, "symmetry": "Ag", "relative_intensity": null, "raman_active": true, "kinetic_energy": "V 77%, O 23%"}, {"frequency_cm-1": 385, "symmetry": "Au", "relative_intensity": 81, "raman_active": false, "kinetic_energy": "O 62%, V 38%", "motion": "stretches V–O"}, {"frequency_cm-1": 411, "symmetry": "Ag", "relative_intensity": null, "raman_active": true, "kinetic_energy": "O 71%, V 29%"}, {"frequency_cm-1": 419, "symmetry": "Au", "relative_intensity": 69, "raman_active": false, "kinetic_energy": "O 84%, V 16%", "motion": "stretches V–O"}, {"frequency_cm-1": 452, "symmetry": "Au", "relative_intensity": 38, "raman_active": false, "kinetic_energy": "V 68%, O 32%"}, {"frequency_cm-1": 458, "symmetry": "Ag", "relative_intensity": null, "raman_active": true, "kinetic_energy": "O 78%, V 22%"}, {"frequency_cm-1": 475, "symmetry": "Ag", "relative_intensity": null, "raman_active": true, "kinetic_energy": "O 72%, V 28%"}, {"frequency_cm-1": 486, "symmetry": "Au", "relative_intensity": 31, "raman_active": false, "kinetic_energy": "O 82%, V 18%", "motion": "stretches V–O"}, {"frequency_cm-1": 508, "symmetry": "Ag", "relative_intensity": null, "raman_active": true, "kinetic_energy": "O 86%", "motion": "stretches V–O"}, {"frequency_cm-1": 509, "symmetry": "Au", "relative_intensity": 100, "raman_active": false, "kinetic_energy": "O 75%, V 25%", "motion": "stretches V–O"}, {"frequency_cm-1": 575, "symmetry": "Ag", "relative_intensity": null, "raman_active": true, "kinetic_energy": "O 93%", "motion": "stretches V–O"}, {"frequency_cm-1": 606, "symmetry": "Ag", "relative_intensity": null, "raman_active": true, "kinetic_energy": "O 90%", "motion": "stretches V–O"}, {"frequency_cm-1": 671, "symmetry": "Au", "relative_intensity": 55, "raman_active": false, "kinetic_energy": "O 94%", "motion": "stretches V–O"}, {"frequency_cm-1": 680, "symmetry": "Au", "relative_intensity": 17, "raman_active": false, "kinetic_energy": "O 95%", "motion": "stretches V–O"}, {"frequency_cm-1": 690, "symmetry": "Ag", "relative_intensity": null, "raman_active": true, "kinetic_energy": "O 93%", "motion": "stretches V–O"}]}, "structure": {"cell": {"a": 2.959, "b": 5.776, "c": 6.533, "alpha": 105.51, "beta": 91.7, "gamma": 103.98}, "sites": [["V", "2i", 0.1267, 0.28, 0.3242], ["V", "2i", 0.3516, 0.6992, 0.1725], ["O", "2i", 0.1562, 0.3152, 0.0345], ["O", "2i", 0.221, 0.4163, 0.641], ["O", "2i", 0.4702, 0.951, 0.7099]], "relaxed_in": "r²SCAN+U (U = 1 eV on V)", "starting_structure": "a calculated one from the Open Quantum Materials Database"}, "ground_state": {"method": "r²SCAN+U", "program": "dft", "energy_above_hull_meV_per_atom": 29, "magnetic_order": "antiferromagnetic"}, "notes_on_the_results": {"notes": ["The second strongest line, at 385 cm⁻¹, is 81% as strong as the strongest, so a small error could make them change places.", "The Born charges, as means over directions and each element's atoms, are 3.65 for V and −2.43 for O. A line's dipole needn't follow from the mean Born charges, since their principal values run from 2.73 to 4.45 for V and from −3.94 to −1.02 for O.", "The remaining notes are on the crystal's structure and ground state.", "The crystal's relaxation began in space group C2/m with 10 atoms in the primitive cell, and didn't keep that symmetry.", "The crystal lies 29 meV per atom above another structure of this formula, a measured one (COD 1532125) in space group C2/c.", "Against the structure on which the magnetic orders were first compared, the lowest one's relaxation strains the crystal by up to 2.9% and shifts atoms by up to 0.06 Å."]}, "run_times": {"this_property": ["r²SCAN+U finite-difference Γ-point phonons with their ground state (20 atoms, 120 k-points, spin-polarised): 27 min on 16 vCPUs (Intel Xeon).", "r²SCAN+U single point with Berry-phase polarisation, 31 runs (20 atoms, 294 k-points, spin-polarised): 54 s to 3.8 min each on 16 vCPUs, summing to 66 min.", "HSE06 single point (20 atoms, 45 k-points, spin-polarised): 13 min on 16 vCPUs (Intel Xeon).", "HSE06 DFPT permittivity and Born charges with their ground state (20 atoms, 45 k-points, further k-points of its own for the field's response, spin-polarised): 8.8 min on 32 vCPUs (Intel Xeon).", "Together these used 33 vCPU-hours."]}}